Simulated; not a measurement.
{"formula": "LaAlO3", "space_group": "Pm-3m", "property": "barrier to an ion's migration", "of": {"ion": "La", "charge": 3, "mechanism": "interstitial", "path": "the easiest"}, "method": {"name": "r²SCAN in a supercell, on paths from nudged elastic bands in the learned potential PET-MAD", "program": "The DFT code, with UPET 0.3.1 and ASE 3.30 for the paths", "known_error": "For insulators' own interstitials we have compared only four barriers with measurements, and plain r²SCAN was 0.2 to 0.4 eV too low for F in three fluorites, and 0.06 for Ag in AgBr; the highest of those barriers is about 1.0 eV."}, "notes": ["The barrier is the least energy, above the lowest form of one isolated interstitial, at which the hops that were found join into an endless path. The energy to make the interstitial, its binding to other defects, and zero-point motion are left out.", "The potential's own values, the hops' lengths and the size corrections come from structures that the learned potential PET-MAD relaxed and DFT didn't. The potential was trained on r²SCAN, and has no notion of charge.", "Each energy has its own size correction, for the strain between the defect and its periodic copies, which the potential finds in a cell of 320 atoms.", "Fixed settings of the search for hops, unless a run says otherwise: BFGS relaxes the defect's forms to 0.015 eV/Å or for 150 steps, whichever comes first. A band starts with 5 to 9 images between its ends, and has springs of 1 eV/Å² and the improved tangent. FIRE moves it to 0.3 eV/Å or for 25 steps, and then, with its top image climbing and looser limits for the others, to 0.04 eV/Å or for 80 steps. A band that passes a resting place is split there. A top image that hasn't settled is then moved on its own, by BFGS. A hop is given up if its ends relax to other places, if over 0.12 eV/Å is left on its top image, or if an atom jumps over 2.2 Å between images. In a larger cell BFGS relaxes each form and saddle to 0.01 eV/Å or for 110 steps, with a saddle kept from moving along its band. Any band still running 120 minutes into the search is stopped, and so is any relaxation at 180 minutes.", "Fixed settings of DFT's correction of a hop: it takes up to 10 quasi-Newton steps, which start from the potential's force constants and move no atom over 0.2 Å. They end once the next is predicted to change the energy by under 0.02 eV, or 0.06 after the last that is allowed, and that change is added. A saddle whose first forces reach 0.15 eV/Å (rms) is also tested by a step off it, if any step is left.", "The remaining notes are on the crystal's structure and ground state.", "A measured crystal that otherwise matches it is reported with a distortion to a lower symmetry, which the calculated one lacks.", "The gap in r²SCAN is typically 20 to 30% too narrow, by our tests."], "caution": "Some of these results are doubtful; see the notes after them.", "structure": {"cell": {"a": 3.787}, "sites": [["La", "1a", 0, 0, 0], ["Al", "1b", 0.5, 0.5, 0.5], ["O", "3c", 0, 0.5, 0.5]], "relaxed_in": "r²SCAN", "starting_structure": "a calculated one from the Materials Project"}, "values": {"barrier_eV": 1.09, "path_crosses_the_crystal": "along ⟨100⟩, or along a like direction in a separate row", "hops_calculated_in_DFT": [{"between": "two like forms of the interstitial", "atoms_move_by_Å": [1.3, 1.25, 1.24], "saddle_above_the_lowest_form_eV": 1.09}], "neighbours_of_the_ion_that_moves_farthest": {"at_the_limiting_saddle": "4 O at 2.10 to 2.30 Å and 3 Al at 2.57 to 2.90 Å", "nearest_other_atom_there": "O at 2.61 Å", "nearest_O_there_had_they_not_moved": "1.54 to 2.32 Å"}, "size_correction_in_the_barrier_eV": 0.01, "by_the_learned_potential_alone": {"barrier_eV": 0.86, "energies_along_the_limiting_hop_without_size_correction_eV": [0.0, 0.29, 0.71, 0.85, 0.77, 0.39, 0.0], "limiting_hop_bows_by_Å": 0.6}}, "ground_state": {"method": "r²SCAN", "program": "dft", "energy_above_hull_meV_per_atom": 0, "magnetic_order": "none"}, "notes_on_the_results": {"notes": ["The supercell has 80 atoms and repeats every 10.7 Å, with the crystal's lattice held. The interstitial is made by adding La³⁺, against a uniform background charge, so no polaron goes with it. A real interstitial may take a lower charge than that.", "In PET-MAD the perfect supercell is slightly unstable: relaxed from small random shifts, its atoms end up to 0.13 Å from their sites, and its energy falls by 0.9 meV per atom, or 0.07 eV in all. The hops are those of the distorted supercell, with one of each kind standing for the rest.", "As the potential relaxes it, without DFT, the interstitial is a pair of La atoms 2.49 Å apart, in place of one on a site of La.", "On the potential's interstitial and saddle, r²SCAN found forces of 0.51 eV/Å (rms). Relaxing them in r²SCAN moved atoms by up to 0.14 Å. That took 2 steps for the interstitial and 2 steps for the saddle.", "Joining hops into one network in all three directions takes 2.00 eV, by a calculation that rests partly on structures which only the potential relaxed.", "In the supercell the potential has 0.85 eV for the saddle that limits its own easiest path, and on the same structures, with no atom moved, a second potential, PET-OMat, has 0.68 eV.", "The search follows a limited number of forms and hops, and can miss a lower path. Of 3 candidate hops, 2 were followed to a saddle."]}, "run_times": {"this_property": ["The learned potential PET-MAD, relaxations and nudged elastic bands for an interstitial's hops (81 atoms, at least 2 paths, minima and saddles relaxed again with 321 atoms): 5.2 min on 16 vCPUs (Intel Xeon).", "The learned potential PET-MAD, finite-difference Hessian to precondition DFT's steps, 2 runs (81 atoms): 2.3 to 2.4 min each on 4 vCPUs (AMD EPYC).", "r²SCAN single point, 7 runs (81 atoms, 1 k-point, charged cell): 18 to 23 s each on 4 vCPUs (AMD EPYC), summing to 2.3 min.", "Together these used 1.8 vCPU-hours."]}}